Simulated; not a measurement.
{"formula": "NdVO4", "space_group": "I4_1/amd", "property": "relaxed structure and ground state", "method": {"name": "LDA", "program": "our DFT code", "in_general": "The crystal is relaxed with density functional theory in our DFT code, a plane-wave PAW code, using LDA, the local density approximation, with spin. DFT starts from a learned potential's guess (PET-MAD or PET-OMat) where that lies near the starting structure, and from the starting structure too where the guess goes far. A few collinear magnetic orders are tried wherever a moment survives, and the relaxation keeps the starting symmetry unless such an order lowers it. All this is at 0 K, for perfectly ordered crystals, without zero-point energy, spin–orbit coupling, a Hubbard U or long-range dispersion forces.", "caveats": ["Holding 4f in the core can leave false steps in formation energy against La and Lu, which keep it in the valence. We haven't measured them in LDA. A frozen 4f shell overstates the lanthanides' contraction. In our r²SCAN tests against measured cells, insulators' volumes were typically 2% too large with Pr or Nd and 1 to 2% too small with Dy to Tm, against 0.5% too large with Y, La or Lu.", "Its PAW files were made for PBE, and in tests two programs' LDA formation energies typically differed by 0.01 eV per atom, and by 0.02 in oxides.", "Our PAW files hold the 4f electrons of Nd in the core, as those of a trivalent ion, so its 4f moments and levels are left out unless a method treats that shell by name."]}, "notes": ["Nd is calculated as trivalent, with its 4f electrons held in the core, so their moment and levels are left out. Its PAW file is pslibrary's, regenerated by Quantum ESPRESSO 7.5's atomic code with an added f projector that was set by agreement with VASP.", "Holding 4f in the core can leave false steps in formation energy against La and Lu, which keep it in the valence. We haven't measured them in LDA. A frozen 4f shell overstates the lanthanides' contraction. In our r²SCAN tests against measured cells, insulators' volumes were typically 2% too large with Pr or Nd and 1 to 2% too small with Dy to Tm, against 0.5% too large with Y, La or Lu."], "structure": {"origin_choice": 2, "cell": {"a": 7.264, "c": 6.34}, "sites": [["Nd", "4a", 0, 0.75, 0.125], ["V", "4b", 0, 0.25, 0.375], ["O", "16h", 0, 0.0698, 0.2045]], "relaxed_in": "LDA", "starting_structure": "a measured one from the Crystallography Open Database", "before_relaxation": {"space_group": "I4_1/amd", "origin_choice": 2, "cell": {"a": 7.33, "c": 6.43}, "sites": [["Nd", "4a", 0, 0.75, 0.125], ["V", "4b", 0, 0.25, 0.375], ["O", "16h", 0, 0.06, 0.225]]}}, "values": {"volume_Å3_per_atom": 13.94, "density_g_per_cm3": 5.15, "formation_energy_eV_per_atom": -3.277, "band_gap_eV": 2.97, "least_direct_gap_eV": 2.97, "magnetic_order_without_4f_moments": "none"}, "measured": ["Measured at an unlisted temperature: a = 7.330 Å and c = 6.430 Å (Milligan and Vernon, Journal of Physical Chemistry 56, 145, 1952; COD 1527827). The relaxed volume is 3.2% smaller. In the measured cell, the relaxed fractional coordinates put every atom within 0.15 Å of its measured place."], "notes_on_the_results": {"notes": ["Relaxed NdVO₄: space group I4_1/amd, 12 atoms in the primitive cell, 13.94 Å³ per atom, 5.15 g/cm³", "Neighbours: Nd has 8 O (4 at 2.38 and 4 at 2.47 Å) [distorted NdO₈ triangular dodecahedron]. V has 4 O at 1.70 Å [VO₄ tetrahedron, angles 101 to 114°]. O has 1 V at 1.70 Å and 2 Nd at 2.38 and 2.47 Å. The shortest Nd–V distance is 3.17 Å, Nd–Nd 3.96 Å and V–V 3.96 Å.", "DFT ends in this structure both from the starting structure and from a learned potential's guess.", "Formation energy: −3.277 eV per atom, from double hcp Nd (space group P6_3/mmc), bcc V (space group Im-3m) and O₂ molecules.", "Magnetism: no moments survive from a start with parallel spins. Nd's 4f moment is left out, since its 4f electrons are held in the core.", "Band gap (LDA): 2.97 eV, direct, at Γ."]}, "run_times": {"this_calculation": ["The learned potential PET-OMat, first guess at the structure, which DFT may not use (12 atoms): 9 s on 4 vCPUs (AMD EPYC).", "Our DFT code, LDA single point, 3 runs (12 atoms): from 4 s (6×6×6 k-mesh) to 5 s (4×4×4 k-mesh, spin-polarised) on 4 vCPUs (AMD EPYC), summing to 14 s.", "Our DFT code, LDA relaxation, 2 runs (12 atoms): 9 s (4×4×4 k-mesh, 5 steps) and 10 s (32 k-points, 7 steps) on 4 vCPUs (AMD EPYC).", "Our DFT code, LDA single point with band energies, 3 runs (12 atoms, 4×4×4 k-mesh): from 4 s (bands at 27 k-points) to 6 s (bands at 60 k-points) on 4 vCPUs (AMD EPYC), summing to 14 s.", "Together these used 3.7 vCPU-minutes."]}}